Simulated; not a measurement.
{"formula": "Mg2Pd7Sb2", "space_group": "Imm2", "property": "optical response and colour of a metal", "method": {"name": "r²SCAN", "program": "dft", "known_error": "In our tests on 21 metals, its reflectance near 633 nm missed the measured one by 4 percentage points in the median, but by 19 to 28 in copper, TiN and AuAl₂, and in an earlier test by 38 in VN."}, "notes": ["The spectrum is that of independent particles, without local fields or spin–orbit coupling. The free electrons' damping isn't calculated, but taken as 0.1 eV. The transitions between bands are smeared by 0.1 eV, and their lifetimes, which would smooth peaks and dips, are left out.", "A reflectance is a flat surface's at normal incidence, and the colour is that of its mirror reflection in daylight. They and ε are means over polarisations. The film is free-standing and has that mean ε, and the sunlight is AM1.5G. The sphere is far smaller than the wavelength, and a value for a range is a mean over photon energy.", "The lowest plasmon is taken as the first energy at which ε₁ rises through zero with an ε₂ under 2, or under 5 if that zero is sharp."], "structure": {"cell": {"a": 4.204, "b": 12.337, "c": 7.112}, "sites": [["Mg", "2a", 0, 0, 0], ["Mg", "2b", 0, 0.5, 0.1807], ["Pd", "2a", 0, 0, 0.3901], ["Pd", "4d", 0, 0.1397, 0.7106], ["Pd", "4d", 0, 0.3413, 0.9304], ["Pd", "4d", 0, 0.3556, 0.4969], ["Sb", "4d", 0, 0.2048, 0.2232]], "relaxed_in": "r²SCAN", "starting_structure": "a calculated one from the Alexandria database"}, "values": {"unscreened_plasma_energy_of_free_electrons_eV": 4.47, "least_unscreened_plasma_energy_over_polarisations_eV": 3.9, "polarisation_of_plasmon_and_onset": "along b", "lowest_plasmon_eV": null, "interband_onset_eV": null, "reflectance_percent": {"450 nm": 49, "550 nm": 58, "633 nm": 60, "650 nm": 61}, "permittivity_at_633_nm": {"ε1": -6.7, "ε2": 16}, "interband_ε2": {"0.5 eV": 65, "0.75 eV": 41, "1 eV": 31, "1.25 eV": 21, "1.5 eV": 23, "2 eV": 15, "3 eV": 8.1, "5 eV": 6.0}, "plasmonic_quality_−ε1/ε2_at_633_nm": 0.41, "colour_CIELAB": {"L*": 80, "a*": 0, "b*": 8, "C*": 8}, "sunlight_absorbed_by_an_opaque_piece_percent": 38, "daylight_through_a_10_nm_film_percent": 31, "width_of_hyperbolic_range_eV": 0.0, "absorption_of_a_small_sphere_in_water_um2_per_um3": {"400 to 700 nm": 24, "700 to 1350 nm": 5.6}, "mean_interband_ε2_from_800_to_2500_nm": 33}, "ground_state": {"method": "r²SCAN", "program": "dft", "energy_above_hull_meV_per_atom": 84, "magnetic_order": "none"}, "notes_on_the_results": {"notes": ["The free electrons' plasma energy is 4.47 eV (4.7 along a, 4.8 along b and 3.9 along c). The plasmon is given for light polarised along b, where the crystal conducts best. That polarisation's ε₁ first rises through zero at 3.55 eV, but with an ε₂ of 6.5 that is too damped to count as a plasmon. That polarisation has no plasmon up to 24 eV.", "For light polarised along b, the ε₂ of the transitions between bands is already over 1 at 0.3 eV, the lowest energy that is looked at, so no onset is given.", "At 633 nm, depending on the polarisation, it reflects 57% along a, 66% along b and 58% along c, a contrast of 8 points by the unrounded values.", "The absorption of a small sphere of it in water has no strong, clear peak between 0.5 and 5 eV, but rises to 66 μm² per μm³ by 5 eV. The sphere's plasmon needs ε₁ near −3.5 and a small ε₂.", "From 3.56 eV to 5.91 eV, ε₁ is negative for one polarisation and positive for another, and that is the widest of several such stretches. But to count as hyperbolic it has to be larger in size than ε₂ in both, and no such range is 0.05 eV wide. Within that stretch it comes nearest at 4.44 eV, where ε is −1.0 + 7.0i along a, 1.0 + 6.7i along b and −0.34 + 7.5i along c."]}, "run_times": {"this_property": ["r²SCAN single point with independent-particle optics (11 atoms, 324 k-points, 162-point k-mesh for the optics, 181 bands, k·p interpolation between the k-points): 3.0 min on 4 vCPUs (Intel Xeon)."]}}